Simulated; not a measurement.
{"formula": "Li2In2SiS6", "space_group": "Cc", "property": "relaxed structure and ground state", "method": {"name": "B3LYP", "program": "dft", "in_general": "The crystal is relaxed with density functional theory in a plane-wave PAW code, using B3LYP, a hybrid functional that was fitted to molecules, with a fifth of exact exchange, with spin. DFT starts from a learned potential's guess (PET-MAD or PET-OMat) where that lies near the starting structure, and from the starting structure too where the guess goes far. A few collinear magnetic orders are tried wherever a moment survives, and the relaxation keeps the starting symmetry unless such an order lowers it. All this is at 0 K, for perfectly ordered crystals, without zero-point energy, spin–orbit coupling, a Hubbard U or long-range dispersion forces. Here r²SCAN relaxes each crystal first and searches its magnetic orders. B3LYP then relaxes it again on a coarser k-mesh, and its energy is corrected to the usual mesh by the change that r²SCAN shows between the two. In HSE06, where we tested it, that leaves an error of about 2 meV per atom in an insulator, and up to 20 in a metal. Where both functionals give a crystal no moments and a gap of over 0.15 eV, and r²SCAN shows that the coarser mesh displaces its structure, that is corrected in the same way."}, "values": {"volume_Å3_per_atom": 23.67, "density_g_per_cm3": 2.96, "formation_energy_eV_per_atom": -1.03, "band_gap_eV": 3.48, "least_direct_gap_eV": 3.48, "magnetic_order": "none"}, "structure": {"cell": {"a": 12.394, "b": 7.22, "c": 12.382, "beta": 109.94}, "sites": [["Li", "4a", 0, 0.1023, 0], ["Li", "4a", 0.2054, 0.289, 0.6583], ["In", "4a", 0.0174, 0.4043, 0.3068], ["In", "4a", 0.3431, 0.0673, 0.0021], ["Si", "4a", 0.2709, 0.2288, 0.2469], ["S", "4a", 0.0122, 0.256, 0.4877], ["S", "4a", 0.2016, 0.2457, 0.0645], ["S", "4a", 0.2065, 0.0148, 0.7996], ["S", "4a", 0.2178, 0.4731, 0.3128], ["S", "4a", 0.3931, 0.2256, 0.6177], ["S", "4a", 0.4532, 0.2402, 0.308]], "relaxed_in": "B3LYP", "starting_structure": "a measured one from the Crystallography Open Database", "before_relaxation": {"space_group": "Cc", "cell": {"a": 12.074, "b": 7.022, "c": 12.08, "beta": 110.06}, "sites": [["Li", "4a", 0, 0.0979, 0], ["Li", "4a", 0.2106, 0.3069, 0.6538], ["In", "4a", 0.0235, 0.402, 0.3089], ["In", "4a", 0.3443, 0.0703, 0.0039], ["Si", "4a", 0.2761, 0.2326, 0.2491], ["S", "4a", 0.0171, 0.2553, 0.4912], ["S", "4a", 0.2023, 0.2611, 0.0637], ["S", "4a", 0.2066, 0.0141, 0.7994], ["S", "4a", 0.2287, 0.4776, 0.3252], ["S", "4a", 0.397, 0.2287, 0.6183], ["S", "4a", 0.4616, 0.2431, 0.3035]]}}, "measured": ["Measured at an unlisted temperature: a = 12.074 Å, b = 7.022 Å, c = 12.080 Å and β = 110.06° (Yin et al., Inorganic Chemistry, 2012; COD 4329223). The relaxed volume is 8.3% larger. In the measured cell, the relaxed fractional coordinates put every atom within 0.15 Å of its measured place."], "notes_on_the_results": {"notes": ["Relaxed Li₂In₂SiS₆: space group Cc, 22 atoms in the primitive cell, 23.67 Å³ per atom, 2.96 g/cm³", "Neighbours: Li1 and Li2 have 4 S at 2.52 to 2.64 Å [LiS₄, with angles of 90 to 124°]. In1 and In2 have 4 S at 2.50 to 2.55 Å [InS₄ tetrahedron, angles 95 to 119°]. Si has 4 S (1 at 2.12, 2 at 2.13 and 1 at 2.14 Å) [SiS₄ tetrahedron, angles 105 to 113°]. S1 and S5 have 2 In at 2.50 to 2.51 Å and 2 Li at 2.58 to 2.61 Å. S2, S3, S4 and S6 have 1 Si at 2.12 to 2.14 Å, 1 In at 2.50 to 2.55 Å and 1 Li at 2.52 to 2.64 Å. The shortest In–Si distance is 3.63 Å, Li–Si 3.65 Å, In–In 3.76 Å, Li–Li 3.86 Å and Li–In 3.88 Å.", "DFT ends in this structure both from the starting structure and from a learned potential's guess. Those two relaxations were in r²SCAN, from whose result B3LYP went on.", "Formation energy: −1.030 eV per atom, from bcc Li (space group Im-3m), tetragonal In (space group I4/mmm), Si (space group Fd-3m) and orthorhombic S₈ (space group Fddd).", "Magnetism: no moments.", "r²SCAN had relaxed the crystal to 22.34 Å³ per atom.", "Band gap (B3LYP): 3.48 eV, direct, at Γ. On this structure r²SCAN's gap is 2.57 eV, and direct."]}, "run_times": {"this_calculation": ["The learned potential PET-MAD, first guess at the structure, which DFT may not use (22 atoms): 13 s on 4 vCPUs (AMD EPYC).", "r²SCAN single point, 4 runs (22 atoms): from 13 s (24 k-points, spin-polarised) to 16 s (81 k-points) on 16 vCPUs (AMD EPYC), summing to 59 s.", "r²SCAN single point (22 atoms, 15 k-points): 8 s on 4 vCPUs (AMD EPYC).", "r²SCAN relaxation, 2 runs (22 atoms, 5 steps): 7 s (15 k-points) and 15 s (24 k-points) on 16 vCPUs (AMD EPYC).", "B3LYP relaxation (22 atoms, 15 k-points, 8 steps): 79 s on 16 vCPUs (AMD EPYC).", "r²SCAN single point with band energies (22 atoms, 24 k-points, bands at 54 k-points): 38 s on 16 vCPUs (AMD EPYC).", "r²SCAN single point with band energies (22 atoms, 24 k-points, bands at 5 k-points): 27 s on 4 vCPUs (Intel Xeon).", "B3LYP single point (22 atoms, 24 k-points): 19 s on 32 vCPUs (AMD EPYC).", "Together these used 66 vCPU-minutes."]}}